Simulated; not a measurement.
{"formula": "LaRuPtGa2", "space_group": "P4/nmm", "property": "plasma frequency and Fermi velocity", "method": {"name": "r²SCAN", "program": "The DFT code and BoltzTraP2 26.3.1", "known_error": "In our tests on 28 metals, its plasma frequencies missed the measured ones by 13% in the median and were mostly too high, most of all in the magnets Fe and FeSn, at 1.7 and 2.6 times the measured."}, "notes": ["BoltzTraP2 interpolated the bands from 270 irreducible k-points. The sums over the Fermi surface are at 300 K, without spin–orbit coupling. The plasma frequency is Drude's, unscreened. All electrons are taken to have one mean free path λ, which isn't calculated. Correlations that make electrons heavier are left out."], "values": {"plasma_frequency_eV": 3.56, "rms_fermi_velocity_1e5_m_per_s": 3.76, "resistivity_times_mean_free_path_1e-16_ohm_m2": 15.9, "lowest_plasma_frequency_eV": 2.89, "highest_plasma_frequency_eV": 3.85, "resistivity_times_mean_free_path_along_best_axis_1e-16_ohm_m2": 14.2, "resistivity_times_mean_free_path_along_worst_axis_1e-16_ohm_m2": 21.1}, "structure": {"origin_choice": 2, "cell": {"a": 4.458, "c": 9.732}, "sites": [["La", "2c", 0.25, 0.25, 0.2237], ["Ru", "2a", 0.75, 0.25, 0], ["Pt", "2c", 0.25, 0.25, 0.6243], ["Ga", "2b", 0.75, 0.25, 0.5], ["Ga", "2c", 0.25, 0.25, 0.8848]], "relaxed_in": "r²SCAN", "starting_structure": "a calculated one from the Open Quantum Materials Database"}, "ground_state": {"method": "r²SCAN", "program": "dft", "energy_above_hull_meV_per_atom": 6, "magnetic_order": "none"}, "notes_on_the_results": {"notes": ["The plasma frequency is 3.85 eV in the ab plane and 2.89 along c, with a root mean square of 3.56. On their own k-mesh, these sums have 0.66 states per eV and atom at the Fermi level.", "The resistivity times λ is 14.2 × 10⁻¹⁶ Ω m² in the ab plane and 21.1 along c, with a harmonic mean of 15.9."]}, "run_times": {"this_property": ["r²SCAN single point with band energies (10 atoms, 256 k-points, bands at 50 k-points): 20 s on 4 vCPUs (AMD EPYC).", "r²SCAN single point with band energies, 4 runs (10 atoms, 256 k-points): from 13 s (bands at 126 k-points) to 19 s (bands at 320 k-points) on 16 vCPUs (AMD EPYC), summing to 63 s.", "BoltzTraP2, band interpolation and Boltzmann transport, 3 runs (10 atoms, 9 bands): from 4 s (50 irreducible k-points) to 4 s (270 irreducible k-points) on 4 vCPUs (Intel Xeon), summing to 12 s.", "Together these used 19 vCPU-minutes."]}}